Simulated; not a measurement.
{"series": "dissociative adsorption, as the site changes (reaction: SiH₃Cl(g) → SiH₂Cl* + H*; crystal: Ge; face: (001)-2×1; cover of the other sites: none; site's atoms: Ge and Sn)", "what_changes": "the site", "about": "These values are gathered from the members' own records, and the series may have further members that aren't given here. A pair of members is compared in the methods that have both. The methods disagree on it if two put it in opposite orders, each by more than any stated margin, and it's otherwise too close to tell if one is within that margin. Signs are counted likewise. A percentage is null where the mean size is within the margin. Agreement between methods doesn't show that they're right.", "quantities": [{"quantity": "the adsorption energy, in eV", "methods_and_checks": ["Plane-wave PAW DFT on slabs in the DFT code, with no zero-point terms. A learned potential proposed the structures, r²SCAN+rVV10 converged them, and any other method is a single point on those. This sort of step missed our check against measurements. Against 3 measured activation energies of hydrides' and HCl's sticking on Si(001) and Ge(001), with zero-point terms added and the lowest of our mechanisms for each, r²SCAN+rVV10 was off by 0.33 eV on average (98% of their mean size), and too low in each. On the same structures the error was 0.26 eV (77%) in HSE06-D3(BJ), 0.21 eV (62%) in rev-vdW-DF2, 0.19 eV (57%) in RPBE. An apparent activation energy of sticking is only a rough measure of the saddle's energy from the gas. RPBE has no dispersion term, so can put a state that dispersion binds, as it does a large adsorbed molecule, far too high. The methods' agreement is therefore also counted without it."], "members": [{"member": "at neighbouring atoms of two dimers in one row (bare Ge and bare Sn)", "r²SCAN+rVV10": -0.39, "HSE06-D3(BJ)": -0.55, "rev-vdW-DF2": -0.32, "RPBE": 0.28}, {"member": "at the two atoms of one dimer (bare Ge and bare Sn)", "note": "Its own record lists a doubt. Its reaction energy is for the product in which SiH₂Cl goes to the Sn atom and H to the Ge atom, and its other values are for a path on which SiH₂Cl goes to the Ge atom and H to the Sn atom.", "r²SCAN+rVV10": -0.41, "HSE06-D3(BJ)": -0.51, "rev-vdW-DF2": -0.35, "RPBE": 0.12}], "agreement": {"margin": 0.03, "all methods but RPBE": {"on_each_member's_sign": {"agree": 2, "disagree": 0}, "on_each_pair's_order": {"agree": 0, "disagree": 0, "too_close_to_tell": 1}}, "all methods": {"on_each_member's_sign": {"agree": 0, "disagree": 2}, "on_each_pair's_order": {"agree": 0, "disagree": 1}}, "HSE06-D3(BJ) against r²SCAN+rVV10": {"on_each_member's_sign": {"agree": 2, "disagree": 0}, "on_each_pair's_order": {"agree": 0, "disagree": 0, "too_close_to_tell": 1}, "mean_difference": -0.13, "mean_absolute_difference_as_percent_of_the_mean_size": 32.5, "mean_absolute_difference_in_changes_between_members_as_percent_of_their_mean_size": null}, "rev-vdW-DF2 against r²SCAN+rVV10": {"on_each_member's_sign": {"agree": 2, "disagree": 0}, "on_each_pair's_order": {"agree": 0, "disagree": 0, "too_close_to_tell": 1}, "mean_difference": 0.065, "mean_absolute_difference_as_percent_of_the_mean_size": 16.2, "mean_absolute_difference_in_changes_between_members_as_percent_of_their_mean_size": null}, "RPBE against r²SCAN+rVV10": {"on_each_member's_sign": {"agree": 0, "disagree": 2}, "on_each_pair's_order": {"agree": 0, "disagree": 0, "too_close_to_tell": 1}, "mean_difference": 0.6, "mean_absolute_difference_as_percent_of_the_mean_size": 150.0, "mean_absolute_difference_in_changes_between_members_as_percent_of_their_mean_size": null}}}, {"quantity": "the reaction energy, in eV", "methods_and_checks": ["Plane-wave PAW DFT on slabs in the DFT code, with no zero-point terms. A learned potential proposed the structures, r²SCAN+rVV10 converged them, and any other method is a single point on those. This sort of step missed our check against measurements. Against 3 measured activation energies of hydrides' and HCl's sticking on Si(001) and Ge(001), with zero-point terms added and the lowest of our mechanisms for each, r²SCAN+rVV10 was off by 0.33 eV on average (98% of their mean size), and too low in each. On the same structures the error was 0.26 eV (77%) in HSE06-D3(BJ), 0.21 eV (62%) in rev-vdW-DF2, 0.19 eV (57%) in RPBE. An apparent activation energy of sticking is only a rough measure of the saddle's energy from the gas. RPBE has no dispersion term, so can put a state that dispersion binds, as it does a large adsorbed molecule, far too high. The methods' agreement is therefore also counted without it."], "members": [{"member": "at neighbouring atoms of two dimers in one row (bare Ge and bare Sn)", "note": "In RPBE another of its products lies lower.", "r²SCAN+rVV10": -1.04, "HSE06-D3(BJ)": -1.12, "rev-vdW-DF2": -0.74, "RPBE": -0.21}, {"member": "at the two atoms of one dimer (bare Ge and bare Sn)", "note": "Its own record lists a doubt. Its reaction energy is for the product in which SiH₂Cl goes to the Sn atom and H to the Ge atom, and its other values are for a path on which SiH₂Cl goes to the Ge atom and H to the Sn atom.", "r²SCAN+rVV10": -1.28, "HSE06-D3(BJ)": -1.38, "rev-vdW-DF2": -0.92, "RPBE": -0.47}], "agreement": {"margin": 0.03, "all methods but RPBE": {"on_each_member's_sign": {"agree": 2, "disagree": 0}, "on_each_pair's_order": {"agree": 1, "disagree": 0}}, "all methods": {"on_each_member's_sign": {"agree": 2, "disagree": 0}, "on_each_pair's_order": {"agree": 1, "disagree": 0}}, "HSE06-D3(BJ) against r²SCAN+rVV10": {"on_each_member's_sign": {"agree": 2, "disagree": 0}, "on_each_pair's_order": {"agree": 1, "disagree": 0}, "mean_difference": -0.09, "mean_absolute_difference_as_percent_of_the_mean_size": 7.8, "mean_absolute_difference_in_changes_between_members_as_percent_of_their_mean_size": 8.3}, "rev-vdW-DF2 against r²SCAN+rVV10": {"on_each_member's_sign": {"agree": 2, "disagree": 0}, "on_each_pair's_order": {"agree": 1, "disagree": 0}, "mean_difference": 0.33, "mean_absolute_difference_as_percent_of_the_mean_size": 28.4, "mean_absolute_difference_in_changes_between_members_as_percent_of_their_mean_size": 25.0}, "RPBE against r²SCAN+rVV10": {"on_each_member's_sign": {"agree": 2, "disagree": 0}, "on_each_pair's_order": {"agree": 1, "disagree": 0}, "mean_difference": 0.82, "mean_absolute_difference_as_percent_of_the_mean_size": 70.7, "mean_absolute_difference_in_changes_between_members_as_percent_of_their_mean_size": 8.3}}}]}